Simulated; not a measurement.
{"formula": "Pt5CuSi", "space_group": "P4/mmm", "property": "electric field gradients and quadrupole couplings", "method": {"name": "r²SCAN", "program": "dft", "known_error": "These runs use's own PAW data, which differ from the ground state's."}, "notes": ["The gradients are for atoms at rest. Vzz is the tensor's principal value of largest size. A coupling is the size of eQVzz/h, for the isotope's tabulated quadrupole moment Q (Stone, IAEA, INDC(NDS)-0833, 2021). A site's number counts its element's sites in the structure's order.", "Spin–orbit coupling is left out, which can move the gradients at and beside Pt. In our tests it moved some heavy elements' by next to nothing, and Bi's in Bi₂Se₃ by over half."], "caution": "Some of these results are doubtful; see the notes after them.", "values": {"sites": {"Pt1": {"Vzz_1e21_V_per_m2": -5.56, "asymmetry": 0.0, "Vzz_axis": "along c"}, "Pt2": {"Vzz_1e21_V_per_m2": -5.12, "asymmetry": 0.08, "Vzz_axis": "at right angles to c"}, "Cu": {"Vzz_1e21_V_per_m2": 0.95, "asymmetry": 0.0, "isotope": "63Cu", "quadrupole_coupling_size_MHz": 5.05, "highest_NQR_line_MHz": 2.52}, "Si": {"Vzz_1e21_V_per_m2": 0.14, "asymmetry": 0.0}}}, "structure": {"cell": {"a": 3.875, "c": 6.978}, "sites": [["Pt", "1a", 0, 0, 0], ["Pt", "4i", 0, 0.5, 0.2873], ["Cu", "1c", 0.5, 0.5, 0], ["Si", "1b", 0, 0, 0.5]], "relaxed_in": "r²SCAN", "starting_structure": "a calculated one from the Alexandria database"}, "ground_state": {"method": "r²SCAN", "program": "dft", "energy_above_hull_meV_per_atom": 52, "magnetic_order": "none"}, "notes_on_the_results": {"notes": ["By Löwdin's projections in the DFT code, Pt1's d orbitals hold 9.12 electrons, and dxy + dx²−y² − (dxz + dyz)/2 − dz² is +0.05, with z along the axis of Vzz; Pt2's d orbitals hold 9.02 electrons, and dxy + dx²−y² − (dxz + dyz)/2 − dz² is +0.14, with z along the axis of Vzz. These counts move charge from anions to cations, so they compare only between sites with like neighbours, and to about 0.03 electron. A positive imbalance makes Vzz more positive, but uneven p orbitals, which aren't counted, often outweigh it.", "The gradient at Pt1 and Pt2 is what is left of large parts that cancel.", "At Cu and Si, a coarser mesh of k-points may change the gradient by up to a quarter, or by 0.04 × 10²¹ V/m² where it is small.", "We haven't compared a gradient at Pt1 and Pt2 with measurement, so the known error doesn't cover it."]}, "run_times": {"this_property": ["r²SCAN single point with electric field gradients (7 atoms, 3,600 k-points): 40 s on 4 vCPUs (Intel Xeon).", "r²SCAN single point with electric field gradients on a coarser k-mesh as a check (7 atoms, 1,728 k-points): 16 s on 4 vCPUs (Intel Xeon).", "r²SCAN single point (7 atoms, 810 k-points): 38 s on 4 vCPUs (Intel Xeon).", "Together these used 6.3 vCPU-minutes."]}}